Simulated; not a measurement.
{"pair": "Cu–Se", "atomic_numbers": [29, 34], "series": ["Short-range repulsion between Cu and another atom", "Short-range repulsion between Se and another atom"], "about": "The energy of two neutral atoms as they're pushed together, over that of the separate atoms in the same method. It sets how an ion scatters and slows in plasma etching, sputtering and implantation. Each value is that of the lowest electronic state found with the nuclei at rest. A real collision can be too fast to stay in that state, and can eject electrons, and in a solid the neighbours change the last few eV.", "method": "All-electron calculations in PySCF, spin-unrestricted, with scalar relativity (spin-free X2C), Gaussian nuclei, density fitting and no spin–orbit coupling. The basis is Dyall's uncontracted all-electron triple-zeta one, to which we added even-tempered diffuse functions, and d and f functions in its gaps. It has no counterpoise correction. Of the functionals, r²SCAN is the main one, and only ωB97M-V has a term for dispersion.", "search": "At each distance r²SCAN searched the spins and the numbers of filled σ, π, δ and φ orbitals, in the like double-zeta basis, with real orbitals and the symmetry C2v. It moved one electron at a time, tried the neighbouring distances' configurations and orbitals, and tried opposite spins on the two atoms. The other methods ranked up to twelve of its configurations within 2 eV of its lowest, in that basis. Its own lowest few and each of theirs were then run in the triple-zeta basis, where each method gives its lowest. They all start from r²SCAN's orbitals, so they can miss a state that it puts higher or lacks, as where Hartree–Fock would part the two spins further, or slide into another of the same symmetry. No solution's stability was tested, so one may be a saddle point, and too high. For each free atom, up to eight within 2 eV were run in every method. A d-block atom was also run from every high-spin filling of its s and d orbitals, and of their hybrids. Under about 100 eV, Hartree–Fock then made a like search of its own for the pair, and gives the lower of its two results. MP2 and CCSD(T) weren't run on that search's states.", "correlated_methods": "CCSD(T) is unrestricted MP2 in the triple-zeta basis, plus the difference between CCSD(T) and MP2 in the double-zeta one, without its highest empty orbitals. For the pair it's the lowest over the configurations that are lowest in r²SCAN, ωB97M-V or MP2. A run with an amplitude over 0.6 has broken down, and isn't counted, for the pair or for an atom. CCSD(T) also needs the same Hartree–Fock determinant in both bases. So under 100 eV it isn't given where a jump in the difference between their MP2 correlation energies suggests otherwise, as at about 0.2% of points. MP2 and CCSD(T) correlate the outer 33 of the 63 electrons, and are given only at distances where a gap still lies between those and the rest. In MP2 tests of four heavy pairs that freeze shallow shells, that raised the repulsion by up to 4% at 20 to 110 eV, and by up to 16% at a few eV.", "formulas": "ZBL, Kr–C and Molière aren't calculations of this pair. They're the general screened Coulomb formulas that simulators of sputtering and implantation use, with the last two on Firsov's screening length, as in SDTrimSP's manual (Mutzke et al., report IPP 2019-02).", "numerical_checks": "A sample of 89 pairs was searched again, about twice as widely. Atoms with open d shells are the hardest to search, and there is one such atom in 39 of those pairs, and two in 14. Of the sample's 1845 distances, the second search was over 0.05 eV lower at 5 (at worst by 0.08 eV, for Mg–La at 2.2 Å, or 4% of its energy of 2.11 eV), and the first at 4 (at worst by 0.12 eV, for Br–Zr at 2 Å, or 7.1% of its energy of -1.67 eV). At 24 test geometries of 12 pairs, a much finer grid, exact integrals on the same density, and dropping fewer nearly dependent functions each moved r²SCAN's repulsion by at most 0.004 eV, and at most 0.7%.", "lab_check": "This sort of pair hasn't been checked against measurements, which we have only for pairs of noble gases. Pairs of noble gases missed our check against 26 curves of 14 pairs, which were fitted to the scattering of fast beams between 1954 and 1974, and mostly come from one review (Leonas, Sov. Phys. Usp. 15, 266 (1973)). At the middles of those curves, from 0.4 to 78 eV, r²SCAN's closest approach is off by a mean 5.4% (the mark was 5%, the signed mean is +3.7% and the worst 13%), CCSD(T)'s by 5.4% and the ZBL formula's by 9.7%. In its changes between pairs, of a mean 0.61 Å, r²SCAN is off by 21% (the mark was a third), with the right sign in 219 of the 222 over 0.1 Å.", "free_atoms_in_r²SCAN": {"Cu": {"spin": 1, "highest_filled_level_eV": -4.91}, "Se": {"spin": 2, "highest_filled_level_eV": -5.98}}, "energies_eV": [{"distance_Å": 0.25, "r²SCAN": 10061.2, "LDA": 10040.4, "PBE0": 10055.8, "ωB97M-V": 10060.9, "Hartree–Fock": 10064.2, "MP2": 10068.8, "CCSD(T)": 10066.8, "ZBL": 10290.8, "Kr–C": 10172.9, "Molière": 10174.9}, {"distance_Å": 0.3, "r²SCAN": 6642.9, "LDA": 6626.7, "PBE0": 6639.7, "ωB97M-V": 6643.9, "Hartree–Fock": 6648.7, "ZBL": 6671.2, "Kr–C": 6644.2, "Molière": 6880.0}, {"distance_Å": 0.35, "r²SCAN": 4391.3, "LDA": 4379.2, "PBE0": 4388.0, "ωB97M-V": 4391.6, "Hartree–Fock": 4391.0, "ZBL": 4514.2, "Kr–C": 4518.8, "Molière": 4868.6}, {"distance_Å": 0.4, "r²SCAN": 2998.7, "LDA": 2989.5, "PBE0": 2996.4, "ωB97M-V": 2999.3, "Hartree–Fock": 2997.5, "ZBL": 3158.8, "Kr–C": 3169.9, "Molière": 3557.5}, {"distance_Å": 0.45, "r²SCAN": 2133.3, "LDA": 2126.5, "PBE0": 2132.1, "ωB97M-V": 2135.0, "Hartree–Fock": 2132.6, "ZBL": 2270.7, "Kr–C": 2279.4, "Molière": 2660.2}, {"distance_Å": 0.5, "r²SCAN": 1560.9, "LDA": 1553.6, "PBE0": 1560.8, "ωB97M-V": 1562.8, "Hartree–Fock": 1567.0, "ZBL": 1668.6, "Kr–C": 1673.2, "Molière": 2023.6}, {"distance_Å": 0.6, "r²SCAN": 863.9, "LDA": 858.7, "PBE0": 863.6, "ωB97M-V": 865.2, "Hartree–Fock": 866.2, "ZBL": 949.0, "Kr–C": 947.4, "Molière": 1213.9}, {"distance_Å": 0.7, "r²SCAN": 502.6, "LDA": 499.2, "PBE0": 502.6, "ωB97M-V": 503.6, "Hartree–Fock": 504.1, "ZBL": 568.7, "Kr–C": 565.0, "Molière": 752.7}, {"distance_Å": 0.8, "r²SCAN": 290.3, "LDA": 287.5, "PBE0": 290.9, "ωB97M-V": 291.6, "Hartree–Fock": 293.0, "MP2": 291.5, "CCSD(T)": 290.9, "ZBL": 354.3, "Kr–C": 350.3, "Molière": 477.3}, {"distance_Å": 0.9, "r²SCAN": 166.1, "LDA": 164.0, "PBE0": 166.6, "ωB97M-V": 167.1, "Hartree–Fock": 168.1, "MP2": 166.2, "CCSD(T)": 166.1, "ZBL": 227.4, "Kr–C": 223.7, "Molière": 307.7}, {"distance_Å": 1.0, "r²SCAN": 97.75, "LDA": 96.02, "PBE0": 98.27, "ωB97M-V": 98.64, "Hartree–Fock": 99.6, "MP2": 97.88, "CCSD(T)": 97.79, "ZBL": 149.6, "Kr–C": 146.1, "Molière": 200.9}, {"distance_Å": 1.1, "r²SCAN": 59.08, "LDA": 57.57, "PBE0": 59.57, "ωB97M-V": 59.83, "Hartree–Fock": 61.09, "MP2": 59.2, "CCSD(T)": 59.21, "ZBL": 100.5, "Kr–C": 97.05, "Molière": 132.5}, {"distance_Å": 1.2, "r²SCAN": 35.74, "LDA": 34.28, "PBE0": 36.38, "ωB97M-V": 36.64, "Hartree–Fock": 38.4, "MP2": 35.81, "CCSD(T)": 36.13, "ZBL": 68.8, "Kr–C": 65.34, "Molière": 88.1}, {"distance_Å": 1.3, "r²SCAN": 21.18, "LDA": 19.84, "PBE0": 21.8, "ωB97M-V": 22.0, "Hartree–Fock": 24.45, "MP2": 21.19, "CCSD(T)": 21.64, "ZBL": 47.88, "Kr–C": 44.46, "Molière": 59.0}, {"distance_Å": 1.4, "r²SCAN": 11.93, "LDA": 10.71, "PBE0": 12.54, "ωB97M-V": 12.68, "Hartree–Fock": 15.32, "MP2": 11.92, "CCSD(T)": 12.44, "ZBL": 33.83, "Kr–C": 30.5, "Molière": 39.75}, {"distance_Å": 1.5, "r²SCAN": 6.011, "LDA": 4.888, "PBE0": 6.593, "ωB97M-V": 6.691, "Hartree–Fock": 9.37, "MP2": 5.988, "CCSD(T)": 6.54, "ZBL": 24.25, "Kr–C": 21.07, "Molière": 26.92}, {"distance_Å": 1.6, "r²SCAN": 2.231, "LDA": 1.205, "PBE0": 2.781, "ωB97M-V": 2.845, "Hartree–Fock": 5.476, "MP2": 2.244, "CCSD(T)": 2.764, "ZBL": 17.6, "Kr–C": 14.64, "Molière": 18.31}, {"distance_Å": 1.8, "r²SCAN": -1.575, "LDA": -2.435, "PBE0": -1.1, "ωB97M-V": -1.083, "Hartree–Fock": 1.269, "MP2": -1.426, "CCSD(T)": -1.062, "ZBL": 9.604, "Kr–C": 7.158, "Molière": 8.567}, {"distance_Å": 2.0, "r²SCAN": -2.806, "LDA": -3.54, "PBE0": -2.418, "ωB97M-V": -2.436, "Hartree–Fock": -0.447, "MP2": -2.553, "CCSD(T)": -2.346, "ZBL": 5.449, "Kr–C": 3.55, "Molière": 4.059}], "closest_approach": {"about": "The turning point of a head-on collision with that energy in the centre-of-mass frame, by interpolating each method's energies.", "values": [{"energy_eV": 1, "distance_Å": {"r²SCAN": 1.646, "LDA": 1.608, "PBE0": 1.668, "ωB97M-V": 1.67, "Hartree–Fock": 1.82, "MP2": 1.648, "CCSD(T)": 1.669, "ZBL": 2.666, "Kr–C": 2.369, "Molière": 2.382}, "formulas'_errors_in_%_of_r²SCAN's_distance": {"ZBL": 62.0, "Kr–C": 43.9, "Molière": 44.7}, "of_the_methods_but_Hartree–Fock": {"spread_in_%_of_r²SCAN's_distance": 3.8, "against_ZBL": "all stop the atoms closer together"}}, {"energy_eV": 3, "distance_Å": {"r²SCAN": 1.575, "LDA": 1.545, "PBE0": 1.593, "ωB97M-V": 1.595, "Hartree–Fock": 1.697, "MP2": 1.575, "CCSD(T)": 1.592, "ZBL": 2.224, "Kr–C": 2.048, "Molière": 2.082}, "formulas'_errors_in_%_of_r²SCAN's_distance": {"ZBL": 41.2, "Kr–C": 30.0, "Molière": 32.2}, "of_the_methods_but_Hartree–Fock": {"spread_in_%_of_r²SCAN's_distance": 3.2, "against_ZBL": "all stop the atoms closer together"}}, {"energy_eV": 10, "distance_Å": {"r²SCAN": 1.428, "LDA": 1.41, "PBE0": 1.437, "ωB97M-V": 1.439, "Hartree–Fock": 1.487, "MP2": 1.428, "CCSD(T)": 1.436, "ZBL": 1.786, "Kr–C": 1.706, "Molière": 1.759}, "formulas'_errors_in_%_of_r²SCAN's_distance": {"ZBL": 25.1, "Kr–C": 19.5, "Molière": 23.2}, "of_the_methods_but_Hartree–Fock": {"spread_in_%_of_r²SCAN's_distance": 2.1, "against_ZBL": "all stop the atoms closer together"}}, {"energy_eV": 30, "distance_Å": {"r²SCAN": 1.234, "LDA": 1.225, "PBE0": 1.238, "ωB97M-V": 1.24, "Hartree–Fock": 1.255, "MP2": 1.234, "CCSD(T)": 1.237, "ZBL": 1.436, "Kr–C": 1.404, "Molière": 1.472}, "formulas'_errors_in_%_of_r²SCAN's_distance": {"ZBL": 16.3, "Kr–C": 13.8, "Molière": 19.3}, "of_the_methods_but_Hartree–Fock": {"spread_in_%_of_r²SCAN's_distance": 1.2, "against_ZBL": "all stop the atoms closer together"}}, {"energy_eV": 100, "distance_Å": {"r²SCAN": 0.996, "LDA": 0.992, "PBE0": 0.997, "ωB97M-V": 0.997, "Hartree–Fock": 0.999, "MP2": 0.996, "CCSD(T)": 0.996, "ZBL": 1.101, "Kr–C": 1.093, "Molière": 1.169}, "formulas'_errors_in_%_of_r²SCAN's_distance": {"ZBL": 10.6, "Kr–C": 9.7, "Molière": 17.4}, "of_the_methods_but_Hartree–Fock": {"spread_in_%_of_r²SCAN's_distance": 0.5, "against_ZBL": "all stop the atoms closer together"}}, {"energy_eV": 300, "distance_Å": {"r²SCAN": 0.794, "LDA": 0.792, "PBE0": 0.794, "ωB97M-V": 0.795, "Hartree–Fock": 0.796, "ZBL": 0.837, "Kr–C": 0.834, "Molière": 0.906}, "formulas'_errors_in_%_of_r²SCAN's_distance": {"ZBL": 5.4, "Kr–C": 5.0, "Molière": 14.1}, "of_the_methods_but_Hartree–Fock": {"spread_in_%_of_r²SCAN's_distance": 0.3, "against_ZBL": "all stop the atoms closer together"}}, {"energy_eV": 1000, "distance_Å": {"r²SCAN": 0.574, "LDA": 0.573, "PBE0": 0.574, "ωB97M-V": 0.575, "Hartree–Fock": 0.575, "ZBL": 0.59, "Kr–C": 0.59, "Molière": 0.64}, "formulas'_errors_in_%_of_r²SCAN's_distance": {"ZBL": 2.8, "Kr–C": 2.7, "Molière": 11.4}, "of_the_methods_but_Hartree–Fock": {"spread_in_%_of_r²SCAN's_distance": 0.2, "against_ZBL": "all stop the atoms closer together"}}, {"energy_eV": 3000, "distance_Å": {"r²SCAN": 0.3999, "LDA": 0.3995, "PBE0": 0.3998, "ωB97M-V": 0.4, "Hartree–Fock": 0.3999, "ZBL": 0.4076, "Kr–C": 0.4081, "Molière": 0.4289}, "formulas'_errors_in_%_of_r²SCAN's_distance": {"ZBL": 1.9, "Kr–C": 2.0, "Molière": 7.2}, "of_the_methods_but_Hartree–Fock": {"spread_in_%_of_r²SCAN's_distance": 0.1, "against_ZBL": "all stop the atoms closer together"}}]}, "momentum_transfer_cross_section": {"about": "The classical scattering integral of 1 − cos θ over the impact area, at that energy in the centre-of-mass frame, by our own quadrature. A calculated curve counts only where it's positive, so the pair's attraction is left out. The nuclear stopping is the energy that the moving atom loses to one at rest, integrated over the impact area, and so is that area times half its loss in a head-on collision. It's for the elements' mean masses, and leaves out electronic stopping.", "values": [{"energy_eV": 100, "area_Å²": {"r²SCAN": 3.59, "LDA": 3.57, "PBE0": 3.6, "ωB97M-V": 3.61, "Hartree–Fock": 3.62, "MP2": 3.6, "CCSD(T)": 3.59, "ZBL": 4.48, "Kr–C": 4.39, "Molière": 4.95}, "formulas'_errors_in_%_of_r²SCAN's_area": {"ZBL": 24.6, "Kr–C": 22.0, "Molière": 37.7}, "nuclear_stopping": {"Cu on Se": {"energy_in_the_laboratory_eV": 180, "eV_Å²": {"r²SCAN": 321.0, "ZBL": 399.0}}, "Se on Cu": {"energy_in_the_laboratory_eV": 224, "eV_Å²": {"r²SCAN": 398.0, "ZBL": 496.0}}}}, {"energy_eV": 300, "area_Å²": {"r²SCAN": 2.32, "LDA": 2.31, "PBE0": 2.32, "ωB97M-V": 2.32, "Hartree–Fock": 2.32, "ZBL": 2.66, "Kr–C": 2.64, "Molière": 3.08}, "formulas'_errors_in_%_of_r²SCAN's_area": {"ZBL": 14.8, "Kr–C": 14.0, "Molière": 33.1}, "nuclear_stopping": {"Cu on Se": {"energy_in_the_laboratory_eV": 541, "eV_Å²": {"r²SCAN": 620.0, "ZBL": 711.0}}, "Se on Cu": {"energy_in_the_laboratory_eV": 673, "eV_Å²": {"r²SCAN": 770.0, "ZBL": 884.0}}}}, {"energy_eV": 1000, "area_Å²": {"r²SCAN": 1.3, "LDA": 1.29, "PBE0": 1.3, "ωB97M-V": 1.3, "Hartree–Fock": 1.3, "ZBL": 1.38, "Kr–C": 1.38, "Molière": 1.63}, "formulas'_errors_in_%_of_r²SCAN's_area": {"ZBL": 6.4, "Kr–C": 6.2, "Molière": 26.0}, "nuclear_stopping": {"Cu on Se": {"energy_in_the_laboratory_eV": 1805, "eV_Å²": {"r²SCAN": 1160.0, "ZBL": 1230.0}}, "Se on Cu": {"energy_in_the_laboratory_eV": 2243, "eV_Å²": {"r²SCAN": 1440.0, "ZBL": 1530.0}}}}, {"energy_eV": 3000, "area_Å²": {"r²SCAN": 0.661, "LDA": 0.66, "PBE0": 0.661, "ωB97M-V": 0.662, "Hartree–Fock": 0.662, "ZBL": 0.688, "Kr–C": 0.69, "Molière": 0.791}, "formulas'_errors_in_%_of_r²SCAN's_area": {"ZBL": 4.1, "Kr–C": 4.3, "Molière": 19.6}, "nuclear_stopping": {"Cu on Se": {"energy_in_the_laboratory_eV": 5414, "eV_Å²": {"r²SCAN": 1770.0, "ZBL": 1840.0}}, "Se on Cu": {"energy_in_the_laboratory_eV": 6728, "eV_Å²": {"r²SCAN": 2200.0, "ZBL": 2290.0}}}}]}, "electronic_states": {"about": "In r²SCAN. The screening is the energy as a share of the bare nuclei's repulsion. The spin is the excess of electrons with one spin over those with the other, or 2S. Where S² is well over S(S + 1), the determinant mixes several spin states, and its spin needn't be the true ground state's. Other methods' spins are given where their lowest configuration's differs. A dipole is positive if the second atom's end is. The next configuration's energy is over the lowest's, and is given only where one that was run lies within 1 eV. It has to differ in its numbers of σ, π, δ or φ electrons, or of doubly filled orbitals.", "values": [{"distance_Å": 0.25, "screening": 0.177, "electrons": "26 σ, 25 π, 12 δ", "spin": 1, "S²": 0.75, "highest_filled_level_eV": -1.58, "dipole_D": 3.38, "next_configuration_eV": 0.79, "starts_tried": 6}, {"distance_Å": 0.3, "screening": 0.14, "electrons": "26 σ, 25 π, 12 δ", "spin": 1, "S²": 0.75, "highest_filled_level_eV": -1.91, "dipole_D": 2.95, "starts_tried": 8}, {"distance_Å": 0.35, "screening": 0.108, "electrons": "28 σ, 24 π, 11 δ", "spin": 1, "S²": 0.75, "highest_filled_level_eV": -5.09, "dipole_D": 0.71, "next_configuration_eV": 0.92, "starts_tried": 18}, {"distance_Å": 0.4, "screening": 0.0845, "electrons": "28 σ, 24 π, 11 δ", "spin": 1, "S²": 0.75, "highest_filled_level_eV": -4.07, "dipole_D": 0.95, "next_configuration_eV": 0.98, "starts_tried": 21}, {"distance_Å": 0.45, "screening": 0.0676, "electrons": "27 σ, 26 π, 10 δ", "spin": 5, "S²": 8.75, "highest_filled_level_eV": -4.44, "dipole_D": 2.9, "starts_tried": 20}, {"distance_Å": 0.5, "screening": 0.055, "electrons": "27 σ, 28 π, 8 δ", "spin": 1, "S²": 0.76, "highest_filled_level_eV": -3.21, "dipole_D": 2.91, "next_configuration_eV": 0.78, "starts_tried": 16}, {"distance_Å": 0.6, "screening": 0.0365, "electrons": "27 σ, 28 π, 8 δ", "spin": 1, "S²": 0.75, "highest_filled_level_eV": -2.2, "dipole_D": 0.09, "starts_tried": 9}, {"distance_Å": 0.7, "screening": 0.0248, "electrons": "27 σ, 28 π, 8 δ", "spin": 1, "S²": 0.76, "highest_filled_level_eV": -2.14, "dipole_D": 0.53, "starts_tried": 8}, {"distance_Å": 0.8, "screening": 0.0164, "electrons": "27 σ, 28 π, 8 δ", "spin": 1, "S²": 0.76, "highest_filled_level_eV": -5.6, "dipole_D": 0.86, "starts_tried": 5}, {"distance_Å": 0.9, "screening": 0.0105, "electrons": "27 σ, 28 π, 8 δ", "spin": 1, "S²": 0.76, "highest_filled_level_eV": -6.26, "dipole_D": 0.23, "starts_tried": 6}, {"distance_Å": 1.0, "screening": 0.00688, "electrons": "27 σ, 28 π, 8 δ", "spin": 1, "S²": 0.76, "highest_filled_level_eV": -6.55, "dipole_D": -0.36, "starts_tried": 6}, {"distance_Å": 1.1, "screening": 0.00458, "electrons": "27 σ, 28 π, 8 δ", "spin": 1, "S²": 0.76, "highest_filled_level_eV": -6.15, "dipole_D": -1.0, "next_configuration_eV": 0.19, "starts_tried": 6}, {"distance_Å": 1.2, "screening": 0.00302, "electrons": "28 σ, 27 π, 8 δ", "spin": 1, "S²": 0.75, "highest_filled_level_eV": -6.03, "dipole_D": -1.04, "next_configuration_eV": 0.42, "starts_tried": 6}, {"distance_Å": 1.3, "screening": 0.00194, "electrons": "28 σ, 27 π, 8 δ", "spin": 1, "S²": 0.75, "highest_filled_level_eV": -5.79, "dipole_D": -1.54, "next_configuration_eV": 0.84, "starts_tried": 7}, {"distance_Å": 1.4, "screening": 0.00118, "electrons": "28 σ, 27 π, 8 δ", "spin": 1, "S²": 0.75, "highest_filled_level_eV": -5.62, "dipole_D": -1.93, "starts_tried": 9}, {"distance_Å": 1.5, "screening": 0.000635, "electrons": "28 σ, 27 π, 8 δ", "spin": 1, "S²": 0.75, "highest_filled_level_eV": -5.5, "dipole_D": -2.25, "starts_tried": 11}, {"distance_Å": 1.6, "screening": 0.000251, "electrons": "28 σ, 27 π, 8 δ", "spin": 1, "S²": 0.75, "highest_filled_level_eV": -5.42, "dipole_D": -2.53, "starts_tried": 12}, {"distance_Å": 1.8, "screening": -0.0002, "electrons": "28 σ, 27 π, 8 δ", "spin": 1, "S²": 0.76, "highest_filled_level_eV": -5.3, "dipole_D": -2.98, "starts_tried": 14}, {"distance_Å": 2.0, "screening": -0.000395, "electrons": "28 σ, 27 π, 8 δ", "spin": 1, "S²": 0.76, "highest_filled_level_eV": -5.23, "dipole_D": -3.32, "starts_tried": 14}]}, "convergence_with_the_basis": [{"distance_Å": 0.4, "r²SCAN_eV": {"double_zeta": 3042.5, "triple_zeta": 2998.7, "quadruple_zeta": 2995.4}, "triple_over_quadruple_in_%": 0.1}, {"distance_Å": 0.8, "r²SCAN_eV": {"double_zeta": 292.2, "triple_zeta": 290.3, "quadruple_zeta": 290.0}, "triple_over_quadruple_in_%": 0.1}, {"distance_Å": 1.2, "r²SCAN_eV": {"double_zeta": 36.1, "triple_zeta": 35.74, "quadruple_zeta": 35.63}, "triple_over_quadruple_in_%": 0.3}, {"distance_Å": 1.6, "r²SCAN_eV": {"double_zeta": 2.322, "triple_zeta": 2.231, "quadruple_zeta": 2.204}, "triple_over_quadruple_in_%": 1.2}], "against_VASP": {"about": "How close VASP's PAW files can come. These are other runs than those above: r²SCAN without spin and with Fermi smearing of 0.3 eV, for the pair and its atoms, so that both codes treat spin and occupations alike. The values are free energies. VASP had its PBE-made files, a cubic box of 11 Å and the stated cutoff. Its error is against PySCF with all electrons, and includes those of its frozen cores, its overlapping spheres, its cutoff and its box, and that of PySCF's basis. The box's reached 3.5% in tests with Cs, at 3 eV. VASP's error is given as a percentage only where the all-electron repulsion is over 3 eV. A null is a run that didn't converge or finish, as VASP's may not where its spheres overlap far.", "values": [{"distance_Å": 0.9, "all_electrons_eV": 166.0, "VASP_eV": {"Cu and Se at 400 eV": 97.57, "Cu_pv and Se at 400 eV": 94.21, "Cu_sv_GW and Se_sv_GW at 900 eV": 203.9}, "error_in_%": {"Cu and Se at 400 eV": -41.2, "Cu_pv and Se at 400 eV": -43.3, "Cu_sv_GW and Se_sv_GW at 900 eV": 22.8}}, {"distance_Å": 1.0, "all_electrons_eV": 97.57, "VASP_eV": {"Cu and Se at 400 eV": 63.34, "Cu_pv and Se at 400 eV": 58.3, "Cu_sv_GW and Se_sv_GW at 900 eV": 108.4}, "error_in_%": {"Cu and Se at 400 eV": -35.1, "Cu_pv and Se at 400 eV": -40.2, "Cu_sv_GW and Se_sv_GW at 900 eV": 11.1}}, {"distance_Å": 1.1, "all_electrons_eV": 58.6, "VASP_eV": {"Cu and Se at 400 eV": 42.67, "Cu_pv and Se at 400 eV": 39.39, "Cu_sv_GW and Se_sv_GW at 900 eV": 60.7}, "error_in_%": {"Cu and Se at 400 eV": -27.2, "Cu_pv and Se at 400 eV": -32.8, "Cu_sv_GW and Se_sv_GW at 900 eV": 3.6}}, {"distance_Å": 1.2, "all_electrons_eV": 35.24, "VASP_eV": {"Cu and Se at 400 eV": 28.99, "Cu_pv and Se at 400 eV": 27.49, "Cu_sv_GW and Se_sv_GW at 900 eV": 35.27}, "error_in_%": {"Cu and Se at 400 eV": -17.7, "Cu_pv and Se at 400 eV": -22.0, "Cu_sv_GW and Se_sv_GW at 900 eV": 0.1}}, {"distance_Å": 1.3, "all_electrons_eV": 20.72, "VASP_eV": {"Cu and Se at 400 eV": 18.86, "Cu_pv and Se at 400 eV": 18.43, "Cu_sv_GW and Se_sv_GW at 900 eV": 20.47}, "error_in_%": {"Cu and Se at 400 eV": -9.0, "Cu_pv and Se at 400 eV": -11.0, "Cu_sv_GW and Se_sv_GW at 900 eV": -1.2}}, {"distance_Å": 1.4, "all_electrons_eV": 11.48, "VASP_eV": {"Cu and Se at 400 eV": 11.17, "Cu_pv and Se at 400 eV": 11.16, "Cu_sv_GW and Se_sv_GW at 900 eV": 11.31}, "error_in_%": {"Cu and Se at 400 eV": -2.7, "Cu_pv and Se at 400 eV": -2.8, "Cu_sv_GW and Se_sv_GW at 900 eV": -1.5}}, {"distance_Å": 1.5, "all_electrons_eV": 5.559, "VASP_eV": {"Cu and Se at 400 eV": 5.633, "Cu_pv and Se at 400 eV": 5.67, "Cu_sv_GW and Se_sv_GW at 900 eV": 5.469}, "error_in_%": {"Cu and Se at 400 eV": 1.3, "Cu_pv and Se at 400 eV": 2.0, "Cu_sv_GW and Se_sv_GW at 900 eV": -1.6}}, {"distance_Å": 1.6, "all_electrons_eV": 1.78, "VASP_eV": {"Cu and Se at 400 eV": 1.859, "Cu_pv and Se at 400 eV": 1.849, "Cu_sv_GW and Se_sv_GW at 900 eV": 1.721}}, {"distance_Å": 1.8, "all_electrons_eV": -2.022, "VASP_eV": {"Cu and Se at 400 eV": -2.014, "Cu_pv and Se at 400 eV": -2.028, "Cu_sv_GW and Se_sv_GW at 900 eV": -2.061}}, {"distance_Å": 2.0, "all_electrons_eV": -3.242, "VASP_eV": {"Cu and Se at 400 eV": -3.236, "Cu_pv and Se at 400 eV": -3.249, "Cu_sv_GW and Se_sv_GW at 900 eV": -3.268}}, {"distance_Å": 2.2, "all_electrons_eV": -3.356, "VASP_eV": {"Cu and Se at 400 eV": -3.344, "Cu_pv and Se at 400 eV": -3.353, "Cu_sv_GW and Se_sv_GW at 900 eV": -3.374}}]}, "run_times": ["a free atom's levels in PySCF, in r²SCAN and then Hartree–Fock, to choose its frozen core, 2 runs (1 atoms): 3 to 7 s each on 16 vCPUs (AMD EPYC).", "all-electron runs of a free atom in PySCF: a search of its configurations in r²SCAN, and then LDA, PBE0, ωB97M-V, Hartree–Fock, MP2 and CCSD(T), 2 runs (1 atoms): 24 to 25 s each on 16 vCPUs (AMD EPYC).", "all-electron runs of the pair at each distance in PySCF: a search of its configurations in r²SCAN, and then LDA, PBE0, ωB97M-V, Hartree–Fock, MP2 and CCSD(T) (2 atoms): 1,168 s on 32 vCPUs (AMD EPYC).", "a search of the pair's configurations, in all-electron Hartree–Fock in PySCF (2 atoms): 867 s on 16 vCPUs (AMD EPYC).", "all-electron runs of a free atom in PySCF, from each high-spin filling of its s and d orbitals: r²SCAN, LDA, PBE0, ωB97M-V, Hartree–Fock, MP2 and CCSD(T) (1 atoms): 30 s on 16 vCPUs (AMD EPYC).", "all-electron r²SCAN single points without spin in PySCF, of the pair and its atoms (2 atoms): 79 s on 16 vCPUs (AMD EPYC)."]}